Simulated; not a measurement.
{"formula": "Li4V5O10", "space_group": "P1", "property": "electric field gradients and quadrupole couplings", "method": {"name": "r²SCAN+U (U = 1 eV on V)", "program": "dft", "known_error": "In our tests on 74 crystals, none a known magnet or with a U, 83 quadrupole couplings lay typically 10% from the measured ones, but small ones can be far off, and in four salts with nearly degenerate d orbitals Fe's Mössbauer splittings were mostly 1.6 to 3 times too large."}, "notes": ["The gradients are for atoms at rest. Vzz is the tensor's principal value of largest size. A coupling is the size of eQVzz/h, for the isotope's tabulated quadrupole moment Q (Stone, IAEA, INDC(NDS)-0833, 2021). A site's number counts its element's sites in the structure's order.", "The gradients are those of the magnetic state, whose order, uneven filling of the orbitals or slight distortion can give a site a gradient or an asymmetry that the structure's symmetry forbids. Where it makes a site's atoms differ, the largest is given. An NQR line leaves out the hyperfine field of that order, which would split it.", "The remaining notes are on the crystal's structure and ground state.", "In our tests on oxides, the gap in r²SCAN with a U missed measured ones by 0.5 eV on average, and was about as often too wide as too narrow.", "r²SCAN+U can choose the wrong magnetic order, or give one to a crystal that really has none."], "caution": "Some of these results are doubtful; see the notes after them.", "values": {"sites": {"Li1": {"Vzz_1e21_V_per_m2": -0.065, "asymmetry": 0.37, "isotope": "7Li", "quadrupole_coupling_size_MHz": 0.063, "highest_NQR_line_MHz": 0.032}, "Li2": {"Vzz_1e21_V_per_m2": 0.069, "asymmetry": 0.45, "isotope": "7Li", "quadrupole_coupling_size_MHz": 0.067, "highest_NQR_line_MHz": 0.034}, "Li3": {"Vzz_1e21_V_per_m2": -0.054, "asymmetry": 0.46, "isotope": "7Li", "quadrupole_coupling_size_MHz": 0.052, "highest_NQR_line_MHz": 0.027}, "Li4": {"Vzz_1e21_V_per_m2": -0.156, "asymmetry": 0.48, "isotope": "7Li", "quadrupole_coupling_size_MHz": 0.151, "highest_NQR_line_MHz": 0.079}, "V1": {"Vzz_1e21_V_per_m2": -6.52, "asymmetry": 0.55, "Vzz_axis": "towards a neighbouring O", "isotope": "51V", "quadrupole_coupling_size_MHz": 8.2, "highest_NQR_line_MHz": 1.7}, "V2": {"Vzz_1e21_V_per_m2": 2.11, "asymmetry": 0.17, "Vzz_axis": "at 15° to its shortest bond (to O)", "isotope": "51V", "quadrupole_coupling_size_MHz": 2.65, "highest_NQR_line_MHz": 0.565}, "V3": {"Vzz_1e21_V_per_m2": -7.55, "asymmetry": 0.32, "Vzz_axis": "towards a neighbouring O", "isotope": "51V", "quadrupole_coupling_size_MHz": 9.49, "highest_NQR_line_MHz": 2.01}, "V4": {"Vzz_1e21_V_per_m2": -5.78, "asymmetry": 0.46, "Vzz_axis": "towards a neighbouring O", "isotope": "51V", "quadrupole_coupling_size_MHz": 7.26, "highest_NQR_line_MHz": 1.52}, "V5": {"Vzz_1e21_V_per_m2": 4.27, "asymmetry": 0.87, "Vzz_axis": "at 19° to its shortest bond (to O)", "isotope": "51V", "quadrupole_coupling_size_MHz": 5.37, "highest_NQR_line_MHz": 1.06}, "O1": {"Vzz_1e21_V_per_m2": -2.68, "asymmetry": 0.28, "isotope": "17O", "quadrupole_coupling_size_MHz": 1.66, "highest_NQR_line_MHz": 0.49}, "O2": {"Vzz_1e21_V_per_m2": -2.71, "asymmetry": 0.94, "isotope": "17O", "quadrupole_coupling_size_MHz": 1.68, "highest_NQR_line_MHz": 0.448}, "O3": {"Vzz_1e21_V_per_m2": -2.52, "asymmetry": 0.94, "isotope": "17O", "quadrupole_coupling_size_MHz": 1.56, "highest_NQR_line_MHz": 0.416}, "O4": {"Vzz_1e21_V_per_m2": -2.3, "asymmetry": 0.55, "isotope": "17O", "quadrupole_coupling_size_MHz": 1.42, "highest_NQR_line_MHz": 0.405}, "O5": {"Vzz_1e21_V_per_m2": -1.98, "asymmetry": 0.99, "isotope": "17O", "quadrupole_coupling_size_MHz": 1.22, "highest_NQR_line_MHz": 0.324}, "O6": {"Vzz_1e21_V_per_m2": -2.01, "asymmetry": 0.77, "isotope": "17O", "quadrupole_coupling_size_MHz": 1.24, "highest_NQR_line_MHz": 0.342}, "O7": {"Vzz_1e21_V_per_m2": 1.91, "asymmetry": 0.83, "isotope": "17O", "quadrupole_coupling_size_MHz": 1.18, "highest_NQR_line_MHz": 0.322}, "O8": {"Vzz_1e21_V_per_m2": -3.56, "asymmetry": 0.41, "isotope": "17O", "quadrupole_coupling_size_MHz": 2.2, "highest_NQR_line_MHz": 0.641}, "O9": {"Vzz_1e21_V_per_m2": -2.53, "asymmetry": 0.85, "isotope": "17O", "quadrupole_coupling_size_MHz": 1.56, "highest_NQR_line_MHz": 0.424}, "O10": {"Vzz_1e21_V_per_m2": -1.25, "asymmetry": 0.47, "isotope": "17O", "quadrupole_coupling_size_MHz": 0.774, "highest_NQR_line_MHz": 0.223}}}, "structure": {"cell": {"a": 5.048, "b": 5.13, "c": 7.659, "alpha": 71.52, "beta": 72.23, "gamma": 80.99}, "sites": [["Li", "1a", 0, 0, 0], ["Li", "1a", 0.0053, 0.8392, 0.3788], ["Li", "1a", 0.004, 0.3774, 0.2066], ["Li", "1a", 0.4873, 0.1007, 0.2969], ["V", "1a", 0.0141, 0.6133, 0.778], ["V", "1a", 0.4982, 0.7006, 0.1024], ["V", "1a", 0.5157, 0.93, 0.6728], ["V", "1a", 0.5106, 0.3003, 0.8929], ["V", "1a", 0.5313, 0.5101, 0.4718], ["O", "1a", 0.2726, 0.8227, 0.5453], ["O", "1a", 0.2721, 0.6655, 0.9225], ["O", "1a", 0.2854, 0.4843, 0.3057], ["O", "1a", 0.2881, 0.0534, 0.1213], ["O", "1a", 0.2911, 0.2832, 0.7269], ["O", "1a", 0.7243, 0.1615, 0.4412], ["O", "1a", 0.73, 0.9336, 0.8546], ["O", "1a", 0.7464, 0.5717, 0.6473], ["O", "1a", 0.7449, 0.7457, 0.2405], ["O", "1a", 0.7637, 0.3881, 0.0189]], "relaxed_in": "r²SCAN+U (U = 1 eV on V)", "starting_structure": "a calculated one from the Materials Project"}, "ground_state": {"method": "r²SCAN+U", "program": "dft", "energy_above_hull_meV_per_atom": 42, "magnetic_order": "antiferromagnetic"}, "notes_on_the_results": {"notes": ["By Löwdin's projections, V1's d orbitals hold 3.31 electrons, and dxy + dx²−y² − (dxz + dyz)/2 − dz² is −0.64, with z along the axis of Vzz; V3's d orbitals hold 3.36 electrons, and dxy + dx²−y² − (dxz + dyz)/2 − dz² is −0.63, with z along the axis of Vzz; V4's d orbitals hold 3.35 electrons, and dxy + dx²−y² − (dxz + dyz)/2 − dz² is −0.64, with z along the axis of Vzz. These counts move charge from anions to cations, so they compare only between sites with like neighbours, and to about 0.03 electron. A positive imbalance makes Vzz more positive, but uneven p orbitals, which aren't counted, often outweigh it.", "Where the asymmetry is near 1, Vzz's sign and axis say little.", "The remaining notes are on the crystal's structure and ground state.", "The electrons with a U may settle in several states, and this is the lowest that a search found in this cell."]}, "run_times": {"this_property": ["r²SCAN+U single point with electric field gradients (38 atoms, 192 k-points, spin-polarised): 5.5 min on 16 vCPUs (Intel Xeon).", "r²SCAN+U single point (38 atoms, 192 k-points, spin-polarised): 8.1 min on 16 vCPUs (Intel Xeon).", "Together these used 3.6 vCPU-hours."]}}